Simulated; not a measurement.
{"series": "Ions by the loss of F from AlF(NH2)ₙ, in the gas", "what_changes": "the number of NH2 ligands, n", "about": "These values are gathered from the members' own records, and the series may have further members that aren't given here. A pair of members is compared in the methods that have both. The methods disagree on it if two put it in opposite orders, each by more than any stated margin, and it's otherwise too close to tell if one is within that margin. Signs are counted likewise. A percentage is null where the mean size is within the margin. Agreement between methods doesn't show that they're right.", "quantities": [{"quantity": "the threshold at 0 K of dissociative attachment, with the electron on what is lost, in eV", "methods_and_checks": ["A threshold is the least energy that an electron has to bring for the parts at rest, with no barrier or resonance calculated, and a negative one means that the step gives out energy. Single points in PySCF, in a triple-zeta basis with diffuse functions (quadruple zeta for CCSD(T)), on ωB97X-D3(BJ) structures, with a shared spin–orbit shift and, unless the value is vertical, zero-point energy. A member may never have been made. Each ion has the lowest form that any start reached. Other isomers weren't searched for, and may lie lower. Thresholds of attachment aren't checked against measurements."], "members": [{"member": "e⁻ + AlF → Al + F⁻", "ωB97M-V": 3.68, "PBE0-D3(BJ)": 3.48, "r²SCAN-D4": 3.54, "B2GP-PLYP-D3(BJ)": 3.54, "CCSD(T)": 3.61}, {"member": "e⁻ + AlF(NH2) → Al(NH2) + F⁻", "ωB97M-V": 1.39, "PBE0-D3(BJ)": 1.67, "r²SCAN-D4": 1.89, "B2GP-PLYP-D3(BJ)": 1.59, "CCSD(T)": 1.58}, {"member": "e⁻ + AlF(NH2)2 → Al(NH2)2 + F⁻", "ωB97M-V": 3.62, "PBE0-D3(BJ)": 3.39, "r²SCAN-D4": 3.45, "B2GP-PLYP-D3(BJ)": 3.49, "CCSD(T)": 3.57}], "agreement": {"margin": 0.05, "all methods": {"on_each_member's_sign": {"agree": 3, "disagree": 0}, "on_each_pair's_order": {"agree": 2, "disagree": 0, "too_close_to_tell": 1}}, "PBE0-D3(BJ) against ωB97M-V": {"on_each_member's_sign": {"agree": 3, "disagree": 0}, "on_each_pair's_order": {"agree": 3, "disagree": 0}, "mean_difference": -0.05, "mean_absolute_difference_as_percent_of_the_mean_size": 8.2, "mean_absolute_difference_in_changes_between_members_as_percent_of_their_mean_size": 22.3}, "r²SCAN-D4 against ωB97M-V": {"on_each_member's_sign": {"agree": 3, "disagree": 0}, "on_each_pair's_order": {"agree": 3, "disagree": 0}, "mean_difference": 0.0633, "mean_absolute_difference_as_percent_of_the_mean_size": 9.3, "mean_absolute_difference_in_changes_between_members_as_percent_of_their_mean_size": 29.3}, "B2GP-PLYP-D3(BJ) against ωB97M-V": {"on_each_member's_sign": {"agree": 3, "disagree": 0}, "on_each_pair's_order": {"agree": 2, "disagree": 0, "too_close_to_tell": 1}, "mean_difference": -0.0233, "mean_absolute_difference_as_percent_of_the_mean_size": 5.4, "mean_absolute_difference_in_changes_between_members_as_percent_of_their_mean_size": 14.8}, "CCSD(T) against ωB97M-V": {"on_each_member's_sign": {"agree": 3, "disagree": 0}, "on_each_pair's_order": {"agree": 2, "disagree": 0, "too_close_to_tell": 1}, "mean_difference": 0.0233, "mean_absolute_difference_as_percent_of_the_mean_size": 3.6, "mean_absolute_difference_in_changes_between_members_as_percent_of_their_mean_size": 11.4}}}, {"quantity": "the threshold at 0 K of dissociative ionisation, in eV", "methods_and_checks": ["A threshold is the least energy that an electron has to bring for the parts at rest, with no barrier or resonance calculated, and a negative one means that the step gives out energy. Single points in PySCF, in a triple-zeta basis with diffuse functions (quadruple zeta for CCSD(T)), on ωB97X-D3(BJ) structures, with a shared spin–orbit shift and, unless the value is vertical, zero-point energy. A member may never have been made. Each ion has the lowest form that any start reached. Other isomers weren't searched for, and may lie lower. The check that follows covers only the members that are marked as within it. On 16 measured thresholds of dissociative ionisation (of halomethanes, three hydrides and three carbonyls), ωB97M-V is off by a mean of 0.25 eV (2.1%), which passes the limit of 3% that was set beforehand, as do its trends."], "members": [{"member": "e⁻ + AlF → Al⁺ + F + 2 e⁻", "ωB97M-V": 12.67, "PBE0-D3(BJ)": 12.79, "r²SCAN-D4": 12.98, "B2GP-PLYP-D3(BJ)": 12.77, "CCSD(T)": 12.92}, {"member": "e⁻ + AlF(NH2) → Al(NH2)⁺ + F + 2 e⁻", "ωB97M-V": 13.22, "PBE0-D3(BJ)": 13.23, "r²SCAN-D4": 13.38, "B2GP-PLYP-D3(BJ)": 13.28, "CCSD(T)": 13.4}, {"member": "e⁻ + AlF(NH2)2 → Al(NH2)2⁺ + F + 2 e⁻", "ωB97M-V": 13.42, "PBE0-D3(BJ)": 13.32, "r²SCAN-D4": 13.5, "B2GP-PLYP-D3(BJ)": 13.45, "CCSD(T)": 13.57}], "agreement": {"margin": 0.05, "all methods": {"on_each_member's_sign": {"agree": 3, "disagree": 0}, "on_each_pair's_order": {"agree": 3, "disagree": 0}}, "PBE0-D3(BJ) against ωB97M-V": {"on_each_member's_sign": {"agree": 3, "disagree": 0}, "on_each_pair's_order": {"agree": 3, "disagree": 0}, "mean_difference": 0.01, "mean_absolute_difference_as_percent_of_the_mean_size": 0.6, "mean_absolute_difference_in_changes_between_members_as_percent_of_their_mean_size": 29.3}, "r²SCAN-D4 against ωB97M-V": {"on_each_member's_sign": {"agree": 3, "disagree": 0}, "on_each_pair's_order": {"agree": 3, "disagree": 0}, "mean_difference": 0.183, "mean_absolute_difference_as_percent_of_the_mean_size": 1.4, "mean_absolute_difference_in_changes_between_members_as_percent_of_their_mean_size": 30.7}, "B2GP-PLYP-D3(BJ) against ωB97M-V": {"on_each_member's_sign": {"agree": 3, "disagree": 0}, "on_each_pair's_order": {"agree": 3, "disagree": 0}, "mean_difference": 0.0633, "mean_absolute_difference_as_percent_of_the_mean_size": 0.5, "mean_absolute_difference_in_changes_between_members_as_percent_of_their_mean_size": 9.3}, "CCSD(T) against ωB97M-V": {"on_each_member's_sign": {"agree": 3, "disagree": 0}, "on_each_pair's_order": {"agree": 3, "disagree": 0}, "mean_difference": 0.193, "mean_absolute_difference_as_percent_of_the_mean_size": 1.5, "mean_absolute_difference_in_changes_between_members_as_percent_of_their_mean_size": 13.3}}}, {"quantity": "the threshold at 0 K of dissociative attachment, with the electron on what remains, in eV", "methods_and_checks": ["A threshold is the least energy that an electron has to bring for the parts at rest, with no barrier or resonance calculated, and a negative one means that the step gives out energy. Single points in PySCF, in a triple-zeta basis with diffuse functions (quadruple zeta for CCSD(T)), on ωB97X-D3(BJ) structures, with a shared spin–orbit shift and, unless the value is vertical, zero-point energy. A member may never have been made. Each ion has the lowest form that any start reached. Other isomers weren't searched for, and may lie lower. Thresholds of attachment aren't checked against measurements."], "members": [{"member": "e⁻ + AlF → Al⁻ + F", "ωB97M-V": 6.69, "PBE0-D3(BJ)": 6.2, "r²SCAN-D4": 6.24, "B2GP-PLYP-D3(BJ)": 6.59, "CCSD(T)": 6.52}, {"member": "e⁻ + AlF(NH2)2 → Al(NH2)2⁻ + F", "ωB97M-V": 5.83, "PBE0-D3(BJ)": 5.67, "r²SCAN-D4": 5.86, "B2GP-PLYP-D3(BJ)": 5.89, "CCSD(T)": 5.83}], "agreement": {"margin": 0.05, "all methods": {"on_each_member's_sign": {"agree": 2, "disagree": 0}, "on_each_pair's_order": {"agree": 1, "disagree": 0}}, "PBE0-D3(BJ) against ωB97M-V": {"on_each_member's_sign": {"agree": 2, "disagree": 0}, "on_each_pair's_order": {"agree": 1, "disagree": 0}, "mean_difference": -0.325, "mean_absolute_difference_as_percent_of_the_mean_size": 5.2, "mean_absolute_difference_in_changes_between_members_as_percent_of_their_mean_size": 38.4}, "r²SCAN-D4 against ωB97M-V": {"on_each_member's_sign": {"agree": 2, "disagree": 0}, "on_each_pair's_order": {"agree": 1, "disagree": 0}, "mean_difference": -0.21, "mean_absolute_difference_as_percent_of_the_mean_size": 3.8, "mean_absolute_difference_in_changes_between_members_as_percent_of_their_mean_size": 55.8}, "B2GP-PLYP-D3(BJ) against ωB97M-V": {"on_each_member's_sign": {"agree": 2, "disagree": 0}, "on_each_pair's_order": {"agree": 1, "disagree": 0}, "mean_difference": -0.02, "mean_absolute_difference_as_percent_of_the_mean_size": 1.3, "mean_absolute_difference_in_changes_between_members_as_percent_of_their_mean_size": 18.6}, "CCSD(T) against ωB97M-V": {"on_each_member's_sign": {"agree": 2, "disagree": 0}, "on_each_pair's_order": {"agree": 1, "disagree": 0}, "mean_difference": -0.085, "mean_absolute_difference_as_percent_of_the_mean_size": 1.4, "mean_absolute_difference_in_changes_between_members_as_percent_of_their_mean_size": 19.8}}}]}